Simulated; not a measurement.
{"step": "Ir(CH2CHCH2)2(CH2CHCH)* → Ir(CH2CHCH2)2* + CH2CHCH*", "face": "IrAl(110)", "about": "Part of a network of reactions for the thermal atomic layer deposition of IrAl on itself. The slab was cut from the crystal at rev-vdW-DF2's lattice (a = 3.006 Å), and is 6.5 Å thick, with its lowest 50% of atoms held and Al and Ir outermost. In rev-vdW-DF2 it had the lowest surface energy, by only 1 to 3%, of 8 endings of 5 low-index faces that aren't polar, each in its smallest cell, at chemical potentials midway between those of the film's equilibria with its two neighbouring solids. In rev-vdW-DF2's tests of this slab with Cl, CO and an adatom, a finer k-mesh than the energies' moved an energy of adsorption by up to 0.04 eV (2.2%), a wider cell (where the site was the same) by 0.02 eV (1.0%), and more held layers by 0.08 eV (4.1%), where the percentages are of those energies' mean size.", "method": "Plane-wave PAW DFT in our DFT code. rev-vdW-DF2 made the structures and vibrations, from starts that learned potentials proposed, and r²SCAN+rVV10, optB88-vdW and RPBE are single points on those structures. optB88-vdW is close kin to rev-vdW-DF2, so their agreement shows little, and RPBE has no dispersion, so it binds large fragments too weakly. A star marks what is adsorbed. Each fragment is alone in its cell on a clean face, where a film that grows is crowded and rough. Energies are electronic, with no zero-point energy unless they say so. The slab is Al56Ir56, with its lowest 56 atoms held, in a cell of 1.79 nm² by 25 Å, with a dipole correction. Its k-mesh is 2×2 shifted for structures and 2×2 shifted for energies, which are extrapolated from a Gaussian smearing of 0.2 eV. Each energy had a search for lower electronic states. rev-vdW-DF2's also tested for a magnet, and the other methods have spin only where it found one. Wavenumbers are with the slab held still, so by the reduced mass the stretch of a bond to one of its atoms is too low, by up to about half where that atom is much the lighter. Reactants and products are each at their lowest found, and apart, from runs that aren't among those timed here. Atoms count as bonded within 1.22 times the sum of their covalent radii plus 0.1 Å, and hollows of different stacking aren't told apart.", "search": "The learned potential PET-MAD began 32 scans, and refined the lowest, which it also tried at 24 other places. Another learned potential climbed from 32 copies of the lowest tops. A second search began from a low pose of Ir(CH2CHCH2)2(CH2CHCH)* that DFT had relaxed. DFT tried 2 of the lowest paths, and a lower one may exist. Moves between sites and conformers are taken to be faster than the step. One calculator jumped between all these structures, which is the likely cause of any warning on its trajectory's energy.", "known_errors": ["Against 15 barriers of small molecules on Ru, Rh, Ir and NiAl, derived from measurements (three are those of functionals that match molecular beams, one of them RPBE), the mean absolute error was 0.41 eV (46% of the mean size) in rev-vdW-DF2, 0.50 (55%) in r²SCAN+rVV10, 0.35 (39%) in optB88-vdW and 0.16 (18%) in RPBE. On average rev-vdW-DF2 put the 7 from the gas 0.56 eV (77%) too low, the 5 splittings on the surface 0.29 eV (31%) too low and the 3 recombinations 0.28 eV (22%) too high. In rev-vdW-DF2, 29 differences between them of over 0.2 eV (0.87 on average) were 58% off, and 86% had the right sign. So rev-vdW-DF2 missed our pass mark (0.2 eV and 25%, with differences under 50% off and 85% right in sign). RPBE met it. Trends between faces are barely tested. No measured case had a halogen, a precursor or a large ligand, or was on Mo or a silicide.", "In all 26 whole reactions that were checked against tabulated enthalpies (of metal halides, carbonyls and RuO₄), all four methods put the way from the gaseous precursor to the film too far uphill, by a mean 1.6 to 1.9 eV a molecule (47% to 57% of the mean size). Their spread doesn't show this error, and how it's shared among the steps is unknown.", "A random 162 steps were searched again on PET-MAD alone, about three times as hard and from another seed. In rev-vdW-DF2 its top was over 0.1 eV lower (about 14% of a typical barrier) in 24, and that much higher in 11. Only 10 of the lower ones were converged saddles that lead to the products, and those were at most 0.5 eV lower.", "As a test of the program alone, VASP made r²SCAN+rVV10 single points on the same structures for 1099 steps of smaller fragments without spin. Its barriers differed from our DFT code's by a mean 0.004 eV (0.6% of their mean size), and by at most 0.03."], "outcome": "The top is a saddle that was converged on DFT's forces, with a negative curvature along its mode. DFT relaxations from its two sides gave the structures before and after it. Those could stop at 0.05 eV/Å, so either may be a shelf and no true minimum.", "top_above_the_reactants_eV": {"rev-vdW-DF2": 1.0, "r²SCAN+rVV10": 1.09, "optB88-vdW": 0.89, "RPBE": 0.81, "range": "0.28 eV, 30% of their mean size (0.20 eV without RPBE)"}, "reaction_energy_eV": {"rev-vdW-DF2": 0.51, "r²SCAN+rVV10": 0.52, "optB88-vdW": 0.46, "RPBE": 0.14, "range": "0.38 eV, 93% of their mean size (0.06 eV without RPBE)", "signs": "agree"}, "rates": {"about": "By transition-state theory, at kT/h over the highest in free energy of the top and the two sides, with no tunnelling, diffusion or count of equivalent paths. Where two fragments meet, a constant is per site, and is to be multiplied by both coverages. The adsorbate's atoms vibrate harmonically on a rigid slab, with imaginary modes and those under 50 cm⁻¹ raised to that, which understates the entropy of what is loosely bound.", "°C": [200, 300, 400], "forward": {"rev-vdW-DF2_zero_point_change_to_the_top_eV": -0.02, "rev-vdW-DF2_prefactor_over_the_top_at_300_°C_per_s": "4.0e+13", "log10_rate_constant_per_s": {"rev-vdW-DF2": [3.2, 5.0, 6.4], "r²SCAN+rVV10": [2.2, 4.2, 5.7], "optB88-vdW": [4.3, 5.9, 7.1], "RPBE": [5.1, 6.7, 7.8], "range": [2.9, 2.5, 2.1], "range_without_RPBE": [2.1, 1.7, 1.4]}}, "backward": {"rev-vdW-DF2_zero_point_change_to_the_top_eV": 0.03, "rev-vdW-DF2_prefactor_over_the_top_at_300_°C_per_s": "1.6e+12", "log10_rate_constant_per_s": {"rev-vdW-DF2": [6.7, 7.7, 8.4], "r²SCAN+rVV10": [5.9, 7.0, 7.8], "optB88-vdW": [7.3, 8.2, 8.8], "RPBE": [4.8, 6.0, 7.0], "range": [2.5, 2.2, 1.8], "range_without_RPBE": [1.4, 1.2, 1.0]}}}, "in_rev-vdW-DF2": {"apart": {"Ir(CH2CHCH2)2(CH2CHCH)*": "Ir to 2 Al and 2 Ir; C to 1 Ir (×6)", "Ir(CH2CHCH2)2*": "Ir to 2 Al and 2 Ir; C to 1 Ir (×3)", "CH2CHCH*": "C to 1 Al and 1 Ir; C to 1 Al; C to 1 Ir"}, "along_the_path": {"before": {"eV_against_the_top_on_the_structures_mesh": -0.56, "parting_Ir1–C18_Å": 2.18, "bonded": "Ir to 2 Al and 2 Ir; C to 1 Ir (×5)"}, "top": {"eV_against_the_top_on_the_structures_mesh": 0.0, "parting_Ir1–C18_Å": 2.82, "bonded": "Ir to 2 Al and 2 Ir; C to 1 Ir (×4); C to 1 Al and 1 Ir"}, "after": {"eV_against_the_top_on_the_structures_mesh": -0.03, "parting_Ir1–C18_Å": 3.18, "bonded": "Ir to 2 Al and 2 Ir; C to 1 Ir (×4); C to 1 Al and 1 Ir; C to 1 Al"}}, "at_the_top": {"bonds_to_the_slab_Å": {"Ir1–Al(s)": [2.44, 2.53], "Ir1–Ir(s)": [2.77, 2.88], "C2–Ir(s)": [2.24], "C5–Ir(s)": [2.3], "C15–Ir(s)": [2.19], "C18–Ir(s)": [2.09], "C18–Al(s)": [2.43], "C22–Ir(s)": [2.16]}, "own_bonds_Å": {"C2–C5": 1.42, "Ir1–C7": 2.13, "C5–C7": 1.49, "Ir1–C10": 2.15, "Ir1–C13": 2.17, "C10–C13": 1.42, "C13–C15": 1.49, "C18–C20": 1.37, "C20–C22": 1.48}, "bader_charge_e": -1.5, "bader_charges_e": {"Ir1": -0.47, "C2": -0.13, "C5": -0.06, "C7": -0.09, "C10": -0.11, "C13": -0.06, "C15": -0.15, "C18": -0.38, "C20": -0.07, "C22": -0.14}, "work_function_eV": {"clean": 5.18, "with_it": 4.46}, "d_band_centre_of_the_bonded_atoms_when_clean_eV": -1.7, "largest_move_of_a_slab_atom_Å": 0.27, "wavenumbers_cm-1": "79i 70 78 84 106 121 125 148 160 207 208 240 266 305 372 389 389 404 417 454 481 520 540 590 657 701 736 737 763 788 879 881 893 927 941 946 951 985 1019 1038 1043 1063 1117 1117 1172 1187 1199 1205 1216 1290 1342 1354 1386 1404 1411 1440 1460 1475 2877 2911 2917 2944 2945 2964 2965 2974 2999 3009 3010 3033 3062 3083", "structure_Å": "Ir1 0.00 0.00 1.79; C2 -2.20 -3.58 2.06; H3 -3.03 -2.91 2.31; H4 -2.42 -4.63 2.27; C5 -0.89 -3.07 2.27; H6 -0.11 -3.80 2.50; C7 -0.70 -1.71 2.85; H8 -1.67 -1.36 3.24; H9 0.03 -1.77 3.67; C10 -0.38 1.07 3.62; H11 0.35 1.88 3.73; H12 -0.46 0.40 4.48; C13 -1.49 1.25 2.76; H14 -2.39 0.65 2.91; C15 -1.70 2.50 1.98; H16 -2.72 2.89 2.15; H17 -1.00 3.29 2.30; C18 2.06 -1.93 1.77; H19 1.67 -2.79 2.34; C20 3.05 -1.26 2.45; H21 3.32 -1.64 3.44; C22 3.78 -0.05 1.99; H23 4.79 -0.03 2.42; H24 3.29 0.85 2.39; Al(s) -1.34 -0.81 -0.08; Al(s) 1.33 1.08 -0.07; Ir(s) -1.22 1.84 -0.05; Ir(s) 1.26 -1.55 -0.12; Ir(s) -1.27 -3.43 0.03; Al(s) 3.69 -2.49 0.06; Ir(s) 3.74 0.17 -0.16"}}, "notes": ["Whatever has over nine atoms other than H is in a wider cell than the rest. Each energy is taken against its own cell's clean slab."], "doubts": ["Some of these results are doubtful; see the notes after them."], "notes_on_the_results": {"doubts": ["Ir(CH2CHCH2)2* is 0.10 eV higher in rev-vdW-DF2 in the lowest pose found with no bond past the usual limit."]}, "run_times": ["a search for a fragment's poses with the learned potential PET-MAD (136 atoms): 1,008 s on 16 vCPUs (Intel Xeon).", "a search for a step's saddles with the learned potential PET-MAD, 2 runs (136 atoms): 2,175 to 4,614 s each on 16 vCPUs (AMD EPYC, AMD EPYC 9755).", "rev-vdW-DF2 search for a saddle and its ends in our DFT code, with the learned potential PET-MAD choosing the steps, 2 runs (136 atoms): 1,185 to 7,708 s each on 16 vCPUs (AMD EPYC, AMD EPYC 9755).", "rev-vdW-DF2 relaxation of a slab in our DFT code (112 atoms): 81 s on 16 vCPUs (AMD EPYC).", "rev-vdW-DF2 single point on a slab in our DFT code, with a search for lower electronic states, 3 runs (112 to 136 atoms): 57 to 543 s each on 16 vCPUs (AMD EPYC).", "r²SCAN+rVV10 single point on a slab in our DFT code, with a search for lower electronic states, 2 runs (112 to 136 atoms): 205 to 245 s each on 16 vCPUs (AMD EPYC).", "optB88-vdW single point on a slab in our DFT code, with a search for lower electronic states, 2 runs (112 to 136 atoms): 55 to 75 s each on 16 vCPUs (AMD EPYC).", "RPBE single point on a slab in our DFT code, with a search for lower electronic states, 2 runs (112 to 136 atoms): 50 to 79 s each on 16 vCPUs (AMD EPYC, Intel Xeon).", "searches for saddles and their ends with a learned potential, and not DFT (136 atoms): 9 s on one shared H100.", "rev-vdW-DF2 force constants of an adsorbate by finite differences in our DFT code, 4 runs (136 atoms): 1,105 to 3,689 s each on 16 vCPUs (AMD EPYC, Intel Xeon)."]}